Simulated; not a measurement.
{"formula": "AuScSnTe3", "space_group": "P2_1/m", "property": "Mössbauer parameters", "of": {"nucleus": "197Au"}, "method": {"name": "r²SCAN+rVV10", "program": "dft", "known_error": "Those of linear gold(I) were 11 to 38% too small, and those of square-planar gold(III) up to 1.9 mm/s off, most of all where the measured one is near zero."}, "notes": ["Spin–orbit coupling is left out, which can move the gradients at and beside Au, Sn and Te. In our tests it moved some heavy elements' by next to nothing, and Bi's in Bi₂Se₃ by over half.", "The remaining notes are on the crystal's structure and ground state.", "Without spin–orbit coupling, a narrow gap in r²SCAN+rVV10 of a compound of Sb, Te, Hg or Tl can be too wide as well as too narrow."], "values": {"sites": {"Au": {"isomer_shift_mm_per_s": null, "quadrupole_splitting_mm_per_s": 1.9, "Vzz_1e21_V_per_m2": 16.7, "asymmetry": 0.66, "Vzz_axis": "at 76° to its shortest bond (to Te)"}}}, "structure": {"cell": {"a": 8.104, "b": 4.185, "c": 10.332, "beta": 107.69}, "sites": [["Au", "2e", 0.1063, 0.25, 0.0992], ["Sc", "2e", 0.7151, 0.25, 0.6807], ["Sn", "2e", 0.3014, 0.25, 0.7866], ["Te", "2e", 0.0484, 0.25, 0.343], ["Te", "2e", 0.5667, 0.25, 0.3783], ["Te", "2e", 0.7021, 0.25, 0.9649]], "relaxed_in": "r²SCAN+rVV10", "starting_structure": "a calculated one from the Alexandria database"}, "ground_state": {"method": "r²SCAN+rVV10", "program": "dft", "energy_above_hull_meV_per_atom": 72, "magnetic_order": "none"}, "notes_on_the_results": {"notes": ["The parameters are for atoms at rest. Velocities are for the γ ray of 77.3 keV. The splitting has the sign of eQVzz, for the ground level's tabulated quadrupole moment Q of +547 mb (Stone, IAEA, INDC(NDS)-0833, 2021).", "At Au the isomer shift comes out as +0.18 mm/s.", "By Löwdin's projections in the DFT code, Au's d orbitals hold 9.75 electrons, and dxy + dx²−y² − (dxz + dyz)/2 − dz² is −0.02, with z along the axis of Vzz. These counts move charge from anions to cations, so they compare only between sites with like neighbours, and to about 0.03 electron. A positive imbalance makes Vzz more positive, but uneven p orbitals, which aren't counted, often outweigh it.", "The isomer shift is against a source in Pt, from the density at the nucleus by a straight line that is fitted to the measured shifts of 12 sites. It misses those by nearly a fifth of their range, so the shift isn't given as a value."]}, "run_times": {"this_property": ["r²SCAN+rVV10 single point with electric field gradients (12 atoms, 120 k-points): 44 s on 4 vCPUs (Intel Xeon).", "r²SCAN+rVV10 single point (12 atoms, 120 k-points): 14 s on 16 vCPUs (AMD EPYC).", "Together these used 6.7 vCPU-minutes."]}}